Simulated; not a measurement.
{"formula": "ReO2", "space_group": "Pbcn", "property": "relaxed structure and formation energy", "method": {"name": "r²SCAN", "program": "our DFT code", "known_error": "On oxides and halides in our tests, it missed measured formation enthalpies by 0.07 eV per atom and volumes by 1% on average. Its competing phases and elements may have used one too. Put on one zero, their energies agreed within 0.13 meV per atom in nine of ten, but about one magnetic run in fifty ended in another state."}, "notes": ["The values with spin–orbit coupling rest on a further run, with no atom moved and the spins started along c. All the others leave it out. In our tests on six compounds, our DFT code and VASP differed by 0.01 eV per atom on average in the coupling's effect on the formation energy.", "The hull is built from a list of measured and predicted phases of these elements, in the same method. Most of those were relaxed by a learned potential and then loosely by DFT, which in a few left the potential's cell as it was.", "In our tests the cohesive energies of 22 transition metals missed by 0.4 eV per atom on average, and a compound carries its elements' errors in proportion.", "The formation energy is relative to hcp Re and O₂ molecules.", "The magnetic orders were compared without spin–orbit coupling, which is strong on Re, and can change which is lowest.", "r²SCAN can choose the wrong magnetic order, or give one to a crystal that really has none."], "caution": "Some of these results are doubtful; see the notes after them.", "values": {"formation_energy_eV_per_atom": -1.644, "energy_above_hull_meV_per_atom": 0, "cohesive_energy_eV_per_atom": 6.05, "band_gap_eV": 0.18, "gap_is_direct": false, "least_direct_gap_eV": 0.61, "density_g_per_cm3": 11.61, "volume_Å3_per_atom": 10.4, "magnetic_order": "antiferromagnetic", "kind_of_order_is_decided_in_this_method": true, "net_moment_μB_per_formula_unit": 0.0, "formation_energy_with_spin_orbit_eV_per_atom": -1.621, "band_gap_with_spin_orbit_eV": 0.1, "dimensions_of_bonding": 3, "is_polar": false, "nearest_neighbours_Å": {"Re–O": 1.99}, "neighbours": {"Re": "6 O (2 at 1.99, 2 at 2.00 and 2 at 2.01 Å) and 2 Re at 2.58 Å [ReO₆ octahedron, angles 81 to 100°]", "O": "3 Re (1 at 1.99, 1 at 2.00 and 1 at 2.01 Å)"}, "lowest_mixture_of_other_formulas": [{"formula": "ReO3", "space_group": "Pm-3m", "share_of_atoms": 0.889, "formation_energy_eV_per_atom": -1.765, "structure_is_from": "the Materials Project"}, {"formula": "Re", "share_of_atoms": 0.111}], "energy_above_that_mixture_meV_per_atom": -75}, "measured": ["Measured at an unlisted temperature: a = 4.809 Å, b = 5.643 Å and c = 4.601 Å (Wyckoff, Crystal Structures, volume 1, 1963; COD 9009092). The relaxed volume is 0.1% smaller. In the measured cell, the relaxed fractional coordinates put every atom within 0.17 Å of its measured place.", "The measured enthalpy of formation is −1.538 eV per atom, at 298 K, by a solid-electrolyte electrochemical cell, taken here to be of the form with space group Pbcn (Jacob et al., Thermochimica Acta, 2000).", "Measurements find no magnetic order, down to 2 K, by magnetic susceptibility and heat capacity, on a single crystal (Hirai et al., arXiv:2105.05526, 2021).", "The measured Debye temperature is 560 K, by low-temperature heat capacity, on a single crystal (Hirai et al., arXiv:2105.05526, 2021).", "A measured enthalpy of formation is usually for about 298 K, and from the elements in their standard states. It includes zero-point motion and the heat that the compound and its elements take up from 0 K, which a calculated formation energy leaves out.", "Measured: density 11.4 g/cm³ (orthorhombic).", "Measured: density 11.4 g/cm³ (orthorhombic, high-temperature form).", "Measured: formation enthalpy -449 kJ/mol (orthorhombic, 298 K).", "Measured: formation enthalpy -445.2 kJ/mol (at 298 K, by a solid-electrolyte electrochemical cell).", "Measured: volume 10.41 Å³/atom (diffraction)."], "structure": {"cell": {"a": 4.831, "b": 5.659, "c": 4.564}, "sites": [["Re", "4c", 0, 0.1069, 0.25], ["O", "8d", 0.2584, 0.1396, 0.5907]], "relaxed_in": "r²SCAN", "before_relaxation": {"source": "a measured one from the Crystallography Open Database", "space_group": "Pbcn", "cell": {"a": 4.809, "b": 5.643, "c": 4.601}, "sites": [["Re", "4c", 0, 0.11, 0.25], ["O", "8d", 0.25, 0.14, 0.625]]}}, "notes_on_the_results": {"notes": ["DFT reaches this structure both by itself and after a learned potential has taken the relaxation's first steps. No distortion of lower symmetry was looked for, except any that an order of spins or orbitals brings, so the crystal may be unstable against one.", "Through its 6 O, Re shares edges with 2 Re, and corners with 8 Re (Re–O–Re 136 to 137°).", "Another structure of this formula, one from the Materials Project in space group P2_1/c, lies 92 meV per atom above the crystal.", "The relaxed crystal is itself among the listed phases, one from the Materials Project, and the Materials Project or the COD lists a sample in its space group.", "The band gap is indirect, from a point near k = (0, 0.5, 0.49) to Γ. The least direct gap lies at a point near k = (0.25, 0.09, 0.02). Here k is in the reciprocal axes of the conventional cell.", "Without a U, the gap in r²SCAN of a compound with moments on an open d shell can be several times too narrow."]}, "run_times": {"relaxation_and_ground_state": ["Our DFT code, r²SCAN single point, 16 runs (12 atoms): from 7 s (160 k-points, light settings) to 23 s (300 k-points, spin-polarised) on 4 vCPUs (AMD EPYC), summing to 3.4 min.", "Our DFT code, r²SCAN single point, 11 runs: from 8 s (12 atoms, 756 k-points) to 17 s (24 atoms, 80 k-points, spin-polarised, light settings) on 16 vCPUs (AMD EPYC), summing to 2.3 min.", "Our DFT code, r²SCAN relaxation, 3 runs (12 atoms): from 10 s (300 k-points, 6 steps) to 23 s (300 k-points, spin-polarised, 8 steps) on 16 vCPUs (AMD EPYC), summing to 49 s.", "Our DFT code, r²SCAN relaxation (12 atoms, 120 k-points, 7 steps): 19 s on 4 vCPUs (AMD EPYC).", "Our DFT code, r²SCAN single point (12 atoms, 150 k-points, spin-polarised, light settings): 57 s on 4 vCPUs (AMD EPYC).", "Our DFT code, r²SCAN single point with band energies, 3 runs (12 atoms, 300 k-points, spin-polarised): from 10 s (bands at 27 k-points) to 22 s (bands at 191 k-points) on 16 vCPUs (AMD EPYC), summing to 45 s.", "Our DFT code, r²SCAN single point with band energies, 4 runs (12 atoms, spin-polarised): from 18 s (96 k-points, bands at 16 k-points) to 30 s (300 k-points, bands at 10 k-points) on 4 vCPUs (AMD EPYC), summing to 1.8 min.", "Our DFT code, r²SCAN+SOC single point with band energies (12 atoms, 96 k-points, bands at 16 k-points): 59 s on 16 vCPUs (AMD EPYC).", "Together these used 1.7 vCPU-hours."]}}